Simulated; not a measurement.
{"formula": "Zr2Pt2GaBi", "space_group": "I-42d", "property": "point defect", "of": {"defect": "Bi vacancy"}, "method": {"name": "DD-RSH-CAM supercell at one k-point, with the atoms held where r²SCAN left them after a search in PBEsol, and corrected for its size", "program": "VASP 6.6.1, with our DFT code for the band gap and the permittivities, and pydefect 0.10.1 for the correction"}, "notes": ["Each charge's spin was chosen at a k-point that splits degenerate levels, and in PBEsol unless another came close there, so a higher one may be the true one.", "The remaining notes are on the crystal's structure and ground state.", "In an intermetallic compound, boride, carbide or silicide of a transition metal, the gap in r²SCAN can be too wide as well as too narrow.", "With spin–orbit coupling a gap in r²SCAN is usually too narrow, so it needn't be nearer the real one than the gap without."], "caution": "Some of these results are doubtful; see the notes after them.", "values": {"host_band_gap_eV": 1.06, "stable_charges": [1, 0, -1, -2, -3], "transition_levels": [{"charges": "+1/0", "above_valence_band_eV": 0.46, "below_conduction_band_eV": 0.6}, {"charges": "0/-1", "above_valence_band_eV": 0.65, "below_conduction_band_eV": 0.41}, {"charges": "-1/-2", "above_valence_band_eV": 0.81, "below_conduction_band_eV": 0.24}, {"charges": "-2/-3", "above_valence_band_eV": 1.05, "below_conduction_band_eV": 0.01}]}, "structure": {"cell": {"a": 6.359, "c": 12.672}, "sites": [["Zr", "8c", 0, 0, 0.2442], ["Pt", "8d", 0.2343, 0.25, 0.125], ["Ga", "4a", 0, 0, 0], ["Bi", "4b", 0, 0, 0.5]], "relaxed_in": "r²SCAN", "starting_structure": "a calculated one from the Open Quantum Materials Database"}, "ground_state": {"method": "r²SCAN", "program": "our DFT code", "energy_above_hull_meV_per_atom": 0, "magnetic_order": "none"}, "notes_on_the_results": {"notes": ["Charges from +3 to −3 were calculated, in a supercell of 60 atoms whose images lie 11.9 Å apart. There, at one mean-value k-point, away from Γ, VASP relaxed 17 defect structures with PBEsol, and then, with r²SCAN, the best at each charge that the defect held. A relaxation stops, often at its first step in the second functional, once it is predicted to gain under 4 meV more in the first or 8 meV in the second, and that gain is counted. One that runs out of steps may have up to 50 meV left. The size correction (after Kumagai and Oba) uses a static permittivity of 22.", "VASP then ran DD-RSH-CAM on five of the defect's structures and on the perfect cell, with the atoms held. Those are the states that were stable in r²SCAN or might become so, and the hybrid hasn't tested any other charge. The valence-band top is the perfect cell's highest level, moved by r²SCAN's step from its k-point to the true top, and the gap of 1.1 eV is DD-RSH-CAM's by our DFT code. These values leave out spin–orbit coupling, which narrows the ground state's gap by 0.14 eV. DD-RSH-CAM's share of exact exchange falls from 100% at short range to 6% at long range, which is the inverse of the crystal's electronic permittivity, and is half way between at 0.4 Å. Where a band edge is made of d levels whose shell isn't full, DD-RSH-CAM's gap can be far too wide: by 1 to 3 eV in the monoxides from MnO to NiO (Liu et al., 2020, J. Phys.: Condens. Matter 32, 015502). In our tests it is 0.7 eV too wide in TiO₂, whose shell is empty, and in LiCoO₂, whose cobalt has no moment, it is 6.5 eV where HSE06 gives 4.2.", "As the Fermi level rises through the gap, the defect's charge goes from +1 to 0, then −1, then −2, then −3. (+1/0) lies 0.46 eV above the valence-band top and 0.60 eV below the conduction-band bottom. (0/−1) lies 0.65 eV above the valence-band top and 0.41 eV below the conduction-band bottom. (−1/−2) lies 0.81 eV above the valence-band top and 0.24 eV below the conduction-band bottom. (−2/−3) lies 1.05 eV above the valence-band top and 0.01 eV below the conduction-band bottom.", "Counting from the valence-band top, the study from r²SCAN's energies, in HSE06's gap of 1.2 eV, has (+1/0) at 0.53 eV; (0/−1) at 0.71 eV; (−1/−2) at 0.90 eV; (−2/−3) at 1.15 eV. That puts (+1/0) 0.71 eV, (0/−1) 0.54 eV, (−1/−2) 0.35 eV and (−2/−3) 0.10 eV below HSE06's conduction-band bottom. Not all of that study's levels are settled.", "At a charge of +1, its 4 nearest Pt (at first 2.81 Å away) move about 0.05 Å inwards, and its 6 nearest Zr (at first 3.18 to 3.24 Å away) move by under 0.05 Å on average. At a charge of 0, with one unpaired electron and 58% of the atoms' spin on six Zr, its 4 nearest Pt (at first 2.81 Å away) move about 0.05 Å inwards, and its 6 nearest Zr (at first 3.18 to 3.24 Å away) move about 0.05 Å inwards. At a charge of −1, with two unpaired electrons, its 4 nearest Pt (at first 2.81 Å away) move about 0.05 Å inwards, and its 6 nearest Zr (at first 3.18 to 3.24 Å away) move about 0.1 Å inwards. At a charge of −2, with three unpaired electrons and 64% of the atoms' spin on eight Zr, its 4 nearest Pt (at first 2.81 Å away) move by under 0.05 Å on average, and its 6 nearest Zr (at first 3.18 to 3.24 Å away) move about 0.1 Å inwards. At a charge of −3, with two unpaired electrons, its 4 nearest Pt (at first 2.81 Å away) move by under 0.05 Å on average, and its 6 nearest Zr (at first 3.18 to 3.24 Å away) move about 0.1 Å inwards.", "This method has missed carriers that trap themselves on low-spin Co in its oxides, so it may miss one on Pt here, and a level near a band edge may in truth be deeper. That near the conduction-band bottom, and at so high a charge, (−1/−2) and (−2/−3) may not lie in the gap at all, given the error of the correction for the cell's size.", "In r²SCAN another spin lay about as low at a charge of −1 and −2. The hybrid wasn't run with that spin, so such a charge may be more stable than it seems here.", "The charges 0 and −1 are stable by 0.10 eV at most, which is within this method's error, so they may not all be stable."], "on_the_method": {"known_error": "This sort of defect wasn't checked systematically, but donors' levels deeper than 0.1 eV were 0.4 eV from measured ones on average, and anion vacancies' 0.2 eV."}}, "run_times": {"this_property": ["Our DFT code, r²SCAN DFPT permittivity and Born charges with their ground state (12 atoms, 5×5×5 k-mesh, further k-points of its own for the field's response): 46 s on 16 vCPUs (AMD EPYC).", "Our DFT code, RPA@r²SCAN dielectric matrix at one q-point with its ground state (12 atoms, 4 k-points, 1,069 empty bands, 150 eV screening cutoff): 31 s on 16 vCPUs (AMD EPYC).", "Our DFT code, DD-RSH-CAM single point (12 atoms, 75 k-points): 91 s on 16 vCPUs (Intel Xeon).", "Our DFT code, DD-RSH-CAM's screened stand-in single point with band energies (12 atoms, 75 k-points, bands at 1 k-point): 83 s on 16 vCPUs (AMD EPYC).", "Our DFT code, r²SCAN single point (12 atoms, 32 k-points): 12 s on 4 vCPUs (AMD EPYC).", "Our DFT code, HSE06 single point with band energies (12 atoms, 75 k-points, bands at 1 k-point): 83 s on 16 vCPUs (AMD EPYC).", "Our DFT code, r²SCAN single point with band energies (12 atoms, 75 k-points, bands at 4 k-points): 15 s on 4 vCPUs (AMD EPYC).", "Our DFT code, r²SCAN DFPT Γ-point phonons, permittivity and Born charges with their ground state (12 atoms, 5×5×5 k-mesh, further k-points of its own for the field's response): 84 s on 16 vCPUs (AMD EPYC).", "pydefect, finite-size charge corrections, 25 runs: 2 to 3 s each on 4 vCPUs (AMD EPYC), summing to 66 s.", "Its runs, timed or not, include those on the perfect crystal, and the semilocal search for the defect's structures."]}}